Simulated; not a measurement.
{"formula": "BaF2", "space_group": "Fm-3m", "property": "point defect", "of": {"defect": "interstitial H"}, "method": {"name": "HSE06 supercell at one k-point, with the atoms held where r²SCAN left them after a search in PBEsol, and corrected for its size", "program": "VASP 6.6.1, with our DFT code for the band gap and the permittivities, and pydefect 0.10.1 for the correction", "known_error": "Hydrogen's levels were 0.09 eV from measured ones on average in eight semiconductors, though in wide gaps it came out deep where a shallow state is also seen."}, "notes": ["Charges from +1 to −1 were calculated, in a supercell of 48 atoms whose images lie 10.7 Å apart. There, at one mean-value k-point, away from Γ, VASP relaxed nine defect structures with PBEsol, and then, with r²SCAN, the best at each charge that the defect held. A relaxation stops, often at its first step in the second functional, once it is predicted to gain under 4 meV more in the first or 8 meV in the second, and that gain is counted. One that runs out of steps may have up to 50 meV left. The size correction (after Kumagai and Oba) uses a static permittivity of 7.7.", "Only the nearest neighbours are listed, so longer bonds may be left out.", "The remaining notes are on the crystal's structure and ground state.", "The gap of a halide in r²SCAN is typically 25 to 35% too narrow, by our tests."], "caution": "Some of these results are doubtful; see the notes after them.", "structure": {"cell": {"a": 6.194}, "sites": [["Ba", "4a", 0, 0, 0], ["F", "8c", 0.25, 0.25, 0.25]], "relaxed_in": "r²SCAN", "starting_structure": "a measured one from the Crystallography Open Database"}, "values": {"host_band_gap_eV": 8.77, "stable_charges": [1, -1], "transition_levels": [{"charges": "+1/-1", "above_valence_band_eV": 5.74, "below_conduction_band_eV": 3.02}]}, "ground_state": {"method": "r²SCAN", "program": "our DFT code", "energy_above_hull_meV_per_atom": 0, "magnetic_order": "none"}, "notes_on_the_results": {"notes": ["VASP then ran HSE06 on three of the defect's structures and on the perfect cell, with the atoms held. Those are the states that were stable in r²SCAN or might become so, and the hybrid hasn't tested any other charge. The valence-band top is the perfect cell's highest level, moved by r²SCAN's step from its k-point to the true top, and the gap of 8.8 eV is HSE06's by our DFT code.", "As the Fermi level rises through the gap, the defect's charge goes from +1 to −1. (+1/−1) lies 5.74 eV above the valence-band top and 3.02 eV below the conduction-band bottom. It takes more than one electron at once (negative U), and there the charge 0 lies 0.54 eV higher.", "Counting from the valence-band top, the study from r²SCAN's energies, in the same gap, has (+1/−1) at 5.61 eV.", "At a charge of +1, it has 2 F at 1.14 Å. At a charge of −1, it has 8 F at 2.80 Å and 6 Ba at 2.97 Å.", "HSE06 often makes so wide a gap too narrow, by a few tenths of an eV or, in the widest, by over 2 eV, so levels may lie further from one edge or both than is given, and one just inside the true gap may be missed."]}, "run_times": {"this_property": ["Our DFT code, r²SCAN single point (3 atoms, 6×6×6 k-mesh): 4 s on 4 vCPUs (AMD EPYC).", "Our DFT code, HSE06 single point with band energies (3 atoms, 5×5×5 k-mesh, bands at 2 k-points): 8 s on 16 vCPUs (AMD EPYC).", "Our DFT code, r²SCAN single point with band energies (3 atoms, 7×7×7 k-mesh, bands at 4 k-points): 4 s on 4 vCPUs (AMD EPYC).", "Our DFT code, r²SCAN DFPT Γ-point phonons, permittivity and Born charges with their ground state (3 atoms, 6×6×6 k-mesh, further k-points of its own for the field's response): 9 s on 4 vCPUs (AMD EPYC).", "pydefect, finite-size charge corrections, 11 runs: 2 to 3 s each on 4 vCPUs, summing to 26 s.", "Its runs, timed or not, include those on the perfect crystal, and the semilocal search for the defect's structures."]}}